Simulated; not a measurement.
{"formula": "Ru2AsP3", "space_group": "Pm", "property": "infrared spectrum", "method": {"name": "r²SCAN, from the harmonic vibrations at Γ and the Born charges", "program": "dft", "known_error": "In our tests of r²SCAN on 200 measured infrared and Raman lines of 41 crystals, half of the frequencies were within 1.6% and nine in ten within 7%, soft ones worst, but no intensity was compared with a measurement."}, "notes": ["By symmetry, the optical modes are 10A′ + 5A″, seen in both Raman and infrared spectra.", "Only a few kinds of bond are examined in naming a mode's motion, so it may also stretch others.", "The lines are at their harmonic, transverse frequencies. Stability away from Γ wasn't calculated. Intensities are areas, averaged over directions and for a mole of the formula as it's written. A relative one has the largest as 100. Brackets give the direction of the field that is absorbed. Only the main shares of the kinetic energy are given."], "caution": "Some of these results are doubtful; see the notes after them.", "structure": {"cell": {"a": 5.197, "b": 2.923, "c": 5.98, "beta": 90.81}, "sites": [["Ru", "1a", 0, 0, 0], ["Ru", "1b", 0.4843, 0.5, 0.5135], ["As", "1a", 0.8341, 0, 0.3807], ["P", "1a", 0.1681, 0, 0.6423], ["P", "1b", 0.332, 0.5, 0.134], ["P", "1b", 0.6586, 0.5, 0.882]], "relaxed_in": "r²SCAN", "starting_structure": "a calculated one from the Open Quantum Materials Database"}, "values": {"infrared_active_lines": 15, "strongest_line_cm-1": 283, "its_intensity_km_per_mol": 1202, "total_intensity_km_per_mol": 4927, "highest_polar_longitudinal_frequency_cm-1": 485, "lines": [{"frequency_cm-1": 159, "symmetry": "A″ (∥ b)", "relative_intensity": 8, "raman_active": true, "kinetic_energy": "As 75%"}, {"frequency_cm-1": 193, "symmetry": "A″ (∥ b)", "relative_intensity": 1, "raman_active": true, "kinetic_energy": "Ru 95%"}, {"frequency_cm-1": 194, "symmetry": "A′ (⊥ b)", "relative_intensity": 5, "raman_active": true, "kinetic_energy": "Ru 55%, As 27%, P 18%"}, {"frequency_cm-1": 208, "symmetry": "A′ (⊥ b)", "relative_intensity": 10, "raman_active": true, "kinetic_energy": "Ru 76%, As 21%"}, {"frequency_cm-1": 232, "symmetry": "A″ (∥ b)", "relative_intensity": 55, "raman_active": true, "kinetic_energy": "P 84%"}, {"frequency_cm-1": 245, "symmetry": "A′ (⊥ b)", "relative_intensity": 10, "raman_active": true, "kinetic_energy": "Ru 66%, As 30%"}, {"frequency_cm-1": 265, "symmetry": "A″ (∥ b)", "relative_intensity": 7, "raman_active": true, "kinetic_energy": "P 98%"}, {"frequency_cm-1": 271, "symmetry": "A′ (⊥ b)", "relative_intensity": 5, "raman_active": true, "kinetic_energy": "P 55%, As 29%, Ru 16%"}, {"frequency_cm-1": 283, "symmetry": "A″ (∥ b)", "relative_intensity": 100, "raman_active": true, "kinetic_energy": "P 78%, Ru 22%"}, {"frequency_cm-1": 298, "symmetry": "A′ (⊥ b)", "relative_intensity": 70, "raman_active": true, "kinetic_energy": "Ru 39%, As 34%, P 28%"}, {"frequency_cm-1": 338, "symmetry": "A′ (⊥ b)", "relative_intensity": 84, "raman_active": true, "kinetic_energy": "P 72%, Ru 28%"}, {"frequency_cm-1": 398, "symmetry": "A′ (⊥ b)", "relative_intensity": 10, "raman_active": true, "kinetic_energy": "P 91%", "motion": "stretches As–P"}, {"frequency_cm-1": 413, "symmetry": "A′ (⊥ b)", "relative_intensity": 27, "raman_active": true, "kinetic_energy": "P 91%"}, {"frequency_cm-1": 440, "symmetry": "A′ (⊥ b)", "relative_intensity": 7, "raman_active": true, "kinetic_energy": "P 94%", "motion": "stretches P–P"}, {"frequency_cm-1": 479, "symmetry": "A′ (⊥ b)", "relative_intensity": 11, "raman_active": true, "kinetic_energy": "P 95%"}]}, "ground_state": {"method": "r²SCAN", "program": "dft", "energy_above_hull_meV_per_atom": 14, "magnetic_order": "none"}, "notes_on_the_results": {"notes": ["The second strongest line, at 338 cm⁻¹, is 84% as strong as the strongest, so a small error could make them change places.", "The Born charges, as means over directions and each element's atoms, are −5.87 for Ru, 2.82 for As and 2.98 for P. A line's dipole needn't follow from the mean Born charges, since their principal values run from −6.71 to −4.46 for Ru, from 2.15 to 3.45 for As and from 2.33 to 3.36 for P.", "The remaining notes are on the crystal's structure and ground state.", "In r²SCAN, a gap as narrow as this crystal's is often half the real one, or less."]}, "run_times": {"this_property": ["r²SCAN DFPT Γ-point phonons, permittivity and Born charges with their ground state (6 atoms, 240 k-points, further k-points of its own for the field's response): 35 s on 16 vCPUs (AMD EPYC)."]}}